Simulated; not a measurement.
{"formula": "BaSr2Zn4", "space_group": "Immm", "property": "relaxed structure and formation energy", "method": {"name": "r²SCAN", "program": "dft", "known_error": "On alloys and other crystals with few anions or none in our tests, it missed measured formation enthalpies by 0.05 eV per atom and volumes by 1.5% on average. Its competing phases and elements may have used one too. Put on one zero, their energies agreed within 0.13 meV per atom in nine of ten, but about one magnetic run in fifty ended in another state."}, "notes": ["A learned potential took the relaxation's first steps, and DFT finished it. No distortion of lower symmetry was looked for, except any that an order of spins or orbitals brings, so the crystal may be unstable against one.", "The hull is built from a list of measured and predicted phases of these elements, in the same method. Most of those were relaxed by a learned potential and then loosely by DFT, which in a few left the potential's cell as it was.", "The states at the Fermi level are averaged over about 0.1 eV.", "A label such as Zn1 counts that element's sites, in the structure's order.", "The formation energy is relative to bcc Ba, fcc Sr (ferromagnetic in r²SCAN, unlike the real metal; the moments lower that metal by about 8 meV per Sr atom) and hcp Zn.", "Our list of phases has no other structure of this formula, so none was compared."], "values": {"formation_energy_eV_per_atom": -0.194, "energy_above_hull_meV_per_atom": 24, "cohesive_energy_eV_per_atom": 1.84, "band_gap_eV": 0.0, "states_at_fermi_level_per_eV_per_atom": 0.83, "unenhanced_sommerfeld_coefficient_mJ_per_K2_per_mol_of_atoms": 1.95, "density_g_per_cm3": 4.52, "volume_Å3_per_atom": 30.11, "magnetic_order": "none", "dimensions_of_bonding": 3, "is_polar": false, "nearest_neighbours_Å": {"Zn–Zn": 2.66, "Sr–Zn": 3.29, "Ba–Zn": 3.51}, "neighbours": {"Ba": "12 Zn at 3.51 Å", "Sr": "7 Zn (2 at 3.29, 4 at 3.40 and 1 at 3.66 Å) and 4 Sr at 4.17 Å", "Zn1": "3 Zn (2 at 2.66 and 1 at 2.70 Å), 2 Sr at 3.29 Å and 4 Ba at 3.51 Å", "Zn2": "2 Zn at 2.66 Å (120° apart), 5 Sr (4 at 3.40 and 1 at 3.66 Å) and 2 Ba at 3.51 Å"}, "lowest_mixture_of_other_formulas": [{"formula": "SrZn2", "space_group": "Imma", "share_of_atoms": 0.643, "formation_energy_eV_per_atom": -0.246, "structure_is_from": "the Materials Project"}, {"formula": "Ba2Zn", "space_group": "I4/mmm", "share_of_atoms": 0.214, "formation_energy_eV_per_atom": -0.149, "structure_is_from": "the Materials Project"}, {"formula": "SrZn", "space_group": "Pnma", "share_of_atoms": 0.143, "formation_energy_eV_per_atom": -0.201, "structure_is_from": "the Materials Project"}], "energy_above_that_mixture_meV_per_atom": 24}, "structure": {"cell": {"a": 4.557, "b": 4.603, "c": 20.099}, "sites": [["Ba", "2a", 0, 0, 0], ["Sr", "4j", 0.5, 0, 0.3152], ["Zn", "4i", 0, 0, 0.4329], ["Zn", "4j", 0.5, 0, 0.133]], "relaxed_in": "r²SCAN", "before_relaxation": {"source": "a calculated one from the Alexandria database", "space_group": "Immm", "cell": {"a": 4.629, "b": 4.633, "c": 20.064}, "sites": [["Ba", "2a", 0, 0, 0], ["Sr", "4j", 0.5, 0, 0.3145], ["Zn", "4i", 0, 0, 0.4325], ["Zn", "4j", 0.5, 0, 0.1358]]}}, "notes_on_the_results": {"notes": ["The relaxed crystal is itself among the listed phases, one from Alexandria.", "No lower state came from starting with parallel spins. The first, coarse run had moments, which died in the relaxation."]}, "run_times": {"relaxation_and_ground_state": ["The learned potential PET-MAD, first guess at the structure, which DFT may not use (7 atoms): 11 s on 4 vCPUs (AMD EPYC).", "r²SCAN single point, 5 runs (7 atoms): from 10 s (160 k-points, light settings) to 25 s (160 k-points, spin-polarised, light settings) on 4 vCPUs (AMD EPYC), summing to 98 s.", "r²SCAN relaxation, 2 runs (7 atoms): 14 s (432 k-points, 4 steps) and 33 s (200 k-points, spin-polarised, 8 steps) on 16 vCPUs (AMD EPYC).", "r²SCAN single point with band energies (7 atoms, 200 k-points, bands at 220 k-points): 13 s on 16 vCPUs (AMD EPYC).", "Together these used 23 vCPU-minutes."]}}